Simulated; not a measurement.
{"formula": "NaPN2", "space_group": "I-42d", "property": "Raman spectrum", "method": {"name": "harmonic modes at Γ, from force constants, Born charges and Raman tensors by perturbation theory in r²SCAN, with Placzek's formula for a powder's areas at 532 nm and 300 K, off resonance", "program": "The DFT code, with our own scripts for the modes, their symmetries and their areas", "known_error": "In our tests on 40 insulators, half of 110 measured Raman lines were met within 1.4%, and nine in ten within 7%; the line of largest area was the one that is measured strongest in 8 of 10 crystals (whose spectra we took from memory), and no efficiency was set against a measured one."}, "notes": ["Strongest means of largest area. Widths aren't calculated, and a narrow line may stand taller.", "Only a few kinds of bond are examined in naming a mode's motion, so it may also stretch others.", "Stability away from Γ wasn't calculated.", "The remaining notes are on the crystal's structure and ground state.", "The measured crystal that matches it was made under high pressure, and may be only metastable at normal pressure.", "The gap in r²SCAN is typically 20 to 30% too narrow, by our tests."], "structure": {"cell": {"a": 4.959, "c": 6.983}, "sites": [["Na", "4a", 0, 0, 0], ["P", "4b", 0, 0, 0.5], ["N", "8d", 0.3741, 0.25, 0.125]], "relaxed_in": "r²SCAN", "starting_structure": "a measured one from the Crystallography Open Database"}, "values": {"lines_allowed_by_symmetry": 13, "strongest_line_cm-1": 496, "strongest_line_percent_of_area": 86, "strongest_line_efficiency_1e-9_per_cm_per_sr": 140, "total_efficiency_1e-9_per_cm_per_sr": 170, "lines": [{"frequency_cm-1": 150, "symmetry": "B2", "area_percent_of_strongest": "<1", "kinetic_energy_and_motion": "Na 72%, N 16%"}, {"frequency_cm-1": 180, "symmetry": "B1", "area_percent_of_strongest": "<1", "kinetic_energy_and_motion": "Na 100%"}, {"frequency_cm-1": 235, "symmetry": "E", "area_percent_of_strongest": 4, "kinetic_energy_and_motion": "Na 68%, N 31%"}, {"frequency_cm-1": 267, "symmetry": "E", "area_percent_of_strongest": 1, "kinetic_energy_and_motion": "Na 74%, P 15%"}, {"frequency_cm-1": 314, "symmetry": "E", "area_percent_of_strongest": 3, "kinetic_energy_and_motion": "N 68%, Na 29%"}, {"frequency_cm-1": 496, "symmetry": "A1", "area_percent_of_strongest": 100, "kinetic_energy_and_motion": "N 100%"}, {"frequency_cm-1": 526, "symmetry": "B2", "area_percent_of_strongest": "<1", "kinetic_energy_and_motion": "N 64%, P 35%"}, {"frequency_cm-1": 565, "symmetry": "E", "area_percent_of_strongest": 1, "kinetic_energy_and_motion": "P 59%, N 41%"}, {"frequency_cm-1": 612, "symmetry": "B1", "area_percent_of_strongest": "<1", "kinetic_energy_and_motion": "N 77%, P 22%"}, {"frequency_cm-1": 715, "symmetry": "B1", "area_percent_of_strongest": "<1", "kinetic_energy_and_motion": "P 78%, N 22%; stretches P–N"}, {"frequency_cm-1": 761, "symmetry": "E", "area_percent_of_strongest": 3, "kinetic_energy_and_motion": "P 71%, N 29%; stretches P–N"}, {"frequency_cm-1": 999, "symmetry": "B2", "area_percent_of_strongest": "<1", "kinetic_energy_and_motion": "N 85%; stretches P–N"}, {"frequency_cm-1": 1029, "symmetry": "E", "area_percent_of_strongest": "<1", "kinetic_energy_and_motion": "N 86%; stretches P–N"}], "optical_modes_by_where_symmetry_allows_them": {"Raman": "A1 + 3B1", "Raman and infrared": "3B2 + 6E", "neither Raman nor infrared": "2A2"}, "mean_electronic_permittivity": 3.78}, "ground_state": {"method": "r²SCAN", "program": "dft", "energy_above_hull_meV_per_atom": 0, "magnetic_order": "none"}, "notes_on_the_results": {"notes": ["In the vibration at 496 cm⁻¹, with the largest move of an atom taken as 0.1 Å, the first-order changes of length include +0.04 Å for P–N (1.64 Å long) and −0.08 Å for Na–N (2.40 Å long).", "Polar modes are given at their transverse frequencies, with only the Raman area that is scattered within about 15 cm⁻¹ of those. Their longitudinal and oblique waves scatter at other frequencies, up to 1202 cm⁻¹, and are left out of the lines, the total and the shares."]}, "run_times": {"this_property": ["r²SCAN DFPT Γ-point phonons, permittivity and Born charges with their ground state (8 atoms, 5×5×5 k-mesh, further k-points of its own for the field's response): 13 s on 4 vCPUs (AMD EPYC 9R45).", "r²SCAN DFPT Raman tensors and χ⁽²⁾ with their ground state (8 atoms, 4×4×4 k-mesh, further k-points of its own for the field's response): 15 s on 16 vCPUs (AMD EPYC).", "Together these used 4.9 vCPU-minutes."]}}